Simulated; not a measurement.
{"formula": "RuS2", "space_group": "Pa-3", "property": "relaxed structure and ground state", "method": {"name": "revPBE+D3", "program": "dft", "in_general": "The crystal is relaxed with density functional theory in a plane-wave PAW code, using revPBE+D3, with spin. That is revPBE, a GGA functional, with the D3(BJ) correction for dispersion forces. DFT starts from a learned potential's guess (PET-MAD or PET-OMat) where that lies near the starting structure, and from the starting structure too where the guess goes far. A few collinear magnetic orders are tried wherever a moment survives, and the relaxation keeps the starting symmetry unless such an order lowers it. All this is at 0 K, for perfectly ordered crystals, without zero-point energy, spin–orbit coupling or a Hubbard U."}, "structure": {"cell": {"a": 5.57}, "sites": [["Ru", "4a", 0, 0, 0], ["S", "8c", 0.3868, 0.3868, 0.3868]], "relaxed_in": "revPBE+D3", "starting_structure": "a measured one from the Crystallography Open Database", "before_relaxation": {"space_group": "Pa-3", "cell": {"a": 5.611}, "sites": [["Ru", "4a", 0, 0, 0], ["S", "8c", 0.3883, 0.3883, 0.3883]]}}, "values": {"volume_Å3_per_atom": 14.4, "density_g_per_cm3": 6.35, "formation_energy_eV_per_atom": -0.752, "band_gap_eV": 0.57, "least_direct_gap_eV": 0.84, "magnetic_order": "none"}, "measured": ["Measured at an unlisted temperature: a = 5.611 Å (Lutz et al., Acta Crystallographica C, 1990; COD 9016356). The relaxed volume is 2.2% smaller. In the measured cell, the relaxed fractional coordinates put every atom within 0.02 Å of its measured place."], "notes_on_the_results": {"notes": ["Relaxed RuS₂: space group Pa-3, 12 atoms in the primitive cell, 14.40 Å³ per atom, 6.35 g/cm³", "Neighbours: Ru has 6 S at 2.33 Å [RuS₆ octahedron, angles 86 to 94°]. S has 1 S at 2.18 Å and 3 Ru at 2.33 Å. The shortest Ru–Ru distance is 3.94 Å.", "Formation energy: −0.752 eV per atom, from hcp Ru (space group P6_3/mmc) and orthorhombic S₈ (space group Fddd).", "Magnetism: no moments survive from a start with parallel spins.", "Band gap (revPBE+D3): 0.57 eV, indirect, from a point near k = (0.45, 0, 0) to Γ. The least direct gap is 0.84 eV, at Γ. Here k is in the reciprocal axes of the conventional cell."]}, "run_times": {"this_calculation": ["revPBE+D3 single point, 3 runs (12 atoms): from 3 s (256 k-points) to 5 s (54 k-points, spin-polarised) on 4 vCPUs (AMD EPYC), summing to 11 s.", "revPBE+D3 relaxation (12 atoms, 5×5×5 k-mesh, 5 steps): 9 s on 4 vCPUs (AMD EPYC).", "revPBE+D3 single point with band energies, 3 runs (12 atoms, 128 k-points): from 2 s (bands at 7 k-points) to 5 s (bands at 59 k-points) on 4 vCPUs (AMD EPYC), summing to 10 s.", "s-dftd3, D3 dispersion energies at several volumes (12 atoms): 1 s on 4 vCPUs (AMD EPYC).", "Together these used 2.1 vCPU-minutes."]}}